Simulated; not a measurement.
{"formula": "Ca2GeN2", "space_group": "P4_2/mbc", "property": "band gap", "method": {"name": "HSE06, without phonons or spin–orbit coupling, but for the values that name the coupling", "program": "dft"}, "notes": ["Those differ slightly, which adds to the error of any difference between the runs, and can by itself fail a check.", "The change that spin–orbit coupling makes to the gap is from HSE06 made self-consistent with it."], "caution": "Some of these results are doubtful; see the notes after them.", "values": {"band_gap_eV": 0.07, "gap_type": "direct", "valence_top_at": "Γ", "conduction_bottom_at": "Γ", "least_direct_gap_eV": 0.07, "band_gap_with_spin_orbit_eV": 0.07, "least_direct_gap_with_spin_orbit_eV": 0.07}, "structure": {"cell": {"a": 11.157, "c": 5.016}, "sites": [["Ca", "8h", 0.021, 0.35, 0], ["Ca", "8h", 0.1327, 0.9248, 0], ["Ge", "8h", 0.2454, 0.6558, 0], ["N", "8h", 0.0898, 0.1358, 0], ["N", "8h", 0.1634, 0.5092, 0]], "relaxed_in": "r²SCAN", "starting_structure": "a measured one from the Crystallography Open Database"}, "ground_state": {"method": "r²SCAN", "program": "dft", "energy_above_hull_meV_per_atom": 0, "band_gap_eV": 0.0, "magnetic_order": "none"}, "notes_on_the_results": {"notes": ["In so narrow a gap the coupling may have inverted the bands, which this calculation doesn't check.", "The remaining notes are on the crystal's structure and ground state.", "Learned potentials relaxed some other structures of this formula and put them higher, and DFT didn't calculate them, so one may still be lower.", "The ground state's bands, in r²SCAN, touch or overlap only slightly, and that functional can close a real gap."], "on_the_method": {"known_error": "In our tests on 27 semiconductors to which it gave under 1 eV, HSE06 missed the measured gap by 0.2 eV on average."}}, "run_times": {"this_property": ["HSE06 single point with band energies, 9 runs (40 atoms): from 3.6 min (32 k-points, bands at 4 k-points) to 16 min (32 k-points, bands at 10 k-points) on 32 vCPUs, summing to 57 min.", "r²SCAN+SOC single point with band energies (40 atoms, 63 k-points, with a search for the band edges over many further k-points): 71 s on 16 vCPUs (AMD EPYC).", "HSE06 single point with band energies, 3 runs (40 atoms, 8 k-points): from 51 s (bands at 3 k-points) to 70 s (bands at 5 k-points) on 16 vCPUs (AMD EPYC), summing to 2.9 min.", "HSE06+SOC single point with band energies, 3 runs (40 atoms, 20 k-points): from 1.7 h to 1.9 h (both of those: bands at 5 k-points) on 16 vCPUs (Intel Xeon), summing to 5.3 h.", "Together these used 117 vCPU-hours."]}}